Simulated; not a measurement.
{"formula": "YHfFe10", "space_group": "Pmmm", "property": "magnetocrystalline anisotropy and orbital moments", "method": {"name": "r²SCAN with spin–orbit coupling, in the projected form, by second variation, summed by tetrahedra, without the spins' canting", "program": "dft", "known_error": "On 20 ferromagnetic metals in our tests, given their measured structures and orders, it had the measured easy direction for 16 and the anisotropy constant within a factor of two for 10, but another order can reverse its sign. r²SCAN has no unique form for spins that can tilt. On 60 random magnets with small cells, in the DFT code but with smearing, older PAW data and coarser k-meshes, the spin–orbit part in its multicollinear form, which we trust less, differed from the projected form's by a median of 21%, and had the other sign for 6."}, "notes": ["The anisotropy field is 2K/M, the magnetic hardness is √(K/μ₀M²), and the bound on the energy product is for a coercivity as large as that field.", "With so heavy an element, second variation can be a third off a self-consistent result.", "The anisotropy is for 0 K, and includes the dipolar energy. We haven't tested the orbital moments against measurements.", "An element's sites are numbered as they come in the structure.", "The remaining notes are on the crystal's structure and ground state.", "r²SCAN puts the magnetic metals Cr, Fe and Co too low in energy beside many of their compounds, so one that has been made can seem unstable, most of all where that element is among its competing phases.", "r²SCAN can give a metal moments that are too large, or that the real one lacks, and can choose the wrong order."], "values": {"anisotropy_constant_MJ_per_m3": 0.53, "anisotropy_energy_meV_per_magnetic_atom": 0.057, "easy_axis": "c", "hard_axis": "a", "direction_is_clear_of_the_k_point_error": true, "anisotropy_field_T": 0.83, "magnetic_hardness_parameter": 0.51, "bound_on_the_energy_product_kJ_per_m3": 508, "spin_magnetisation_T": 1.6, "orbital_moments_μB": {"spins along c": {"Y": -0.006, "Hf": -0.055, "Fe1": 0.047, "Fe2": 0.043, "Fe3": 0.046, "Fe4": 0.039, "Fe5": 0.048}, "spins along b": {"Y": -0.005, "Hf": -0.056, "Fe1": 0.045, "Fe2": 0.046, "Fe3": 0.04, "Fe4": 0.045, "Fe5": 0.046}}}, "structure": {"cell": {"a": 3.971, "b": 4.973, "c": 8.676}, "sites": [["Y", "1a", 0, 0, 0], ["Hf", "1g", 0, 0.5, 0.5], ["Fe", "1d", 0.5, 0, 0.5], ["Fe", "1f", 0.5, 0.5, 0], ["Fe", "2q", 0, 0, 0.3394], ["Fe", "2r", 0, 0.5, 0.1771], ["Fe", "4v", 0.5, 0.2531, 0.2575]], "relaxed_in": "r²SCAN", "starting_structure": "a calculated one from the Alexandria database"}, "ground_state": {"method": "r²SCAN", "program": "dft", "energy_above_hull_meV_per_atom": 73, "magnetic_order": "ferrimagnetic"}, "notes_on_the_results": {"notes": ["Spin–orbit coupling is added to the collinear state by second variation. In r²SCAN the spin moments within atomic spheres are Y −0.35, Hf −0.53, Fe1 2.61, Fe2 2.89, Fe3 2.60, Fe4 2.65, Fe5 2.68 μB. The magnetic atoms are taken to be those of Fe1, Fe2, Fe3, Fe4 and Fe5.", "The easiest direction is c. Spins along b cost 0.057 meV per magnetic atom more, and along a, the hardest, 0.227. The barrier between the first two is K = 0.53 MJ/m³, to within about 0.02 from the k-points and how they are summed.", "In meV per magnetic atom, the energy along b less that along c is made of +0.056 from spin–orbit coupling in second variation with smearing, +0.001 from removing the smearing and +0.000 from the dipolar fields between the atoms (without a sample's shape). Half the change in each element's spin–orbit energy is Y −0.004, Hf +0.029, Fe +0.029. That splits what two elements cause together equally between them, and would add up to the first part if second order were exact.", "Orbital moments are means over a site's atoms, projected on orthogonalised (Löwdin) atomic orbitals, in second variation, and positive where parallel to the atom's spin.", "The dipolar part is summed over the spin density of the run without spin–orbit coupling. It leaves out each atom's field on itself, taking an atom to be all the points that lie nearest to it.", "In its projected form, r²SCAN sees the spin density only along the direction that is being tested, so a tilt of the spins away from that direction has no exchange field. Symmetry lets the spins cant when they lie along some of these directions. The projected form leaves out the energy of that canting, which can exceed the whole anisotropy, and reverse its sign.", "The finest k-mesh has 2,048 points. The directions' energies are summed on it by tetrahedra, which have no smearing but converge more slowly with the k-mesh. The density, the spin and orbital moments and the elements' shares have a Gaussian smearing of 0.1 eV. The PAW data and the cutoff, of 561 eV, are the defaults of the DFT code."]}, "run_times": {"this_property": ["r²SCAN single point (12 atoms, 256 k-points, spin-polarised): 26 s on 8 vCPUs (Intel Xeon).", "NumPy and SciPy, dipolar sum over the spin density: 6 s on 8 vCPUs (Intel Xeon).", "r²SCAN single point with force-theorem magnetic anisotropy, continued from the converged state (12 atoms, 256 k-points, 2,048-point k-mesh for the non-self-consistent bands, spin-polarised): 4.8 min on 8 vCPUs (Intel Xeon).", "Together these used 42 vCPU-minutes."]}}